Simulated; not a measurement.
{"formula": "Ba2AuScO4", "space_group": "P4/mmm", "property": "Mössbauer parameters", "of": {"nucleus": "197Au"}, "method": {"name": "r²SCAN", "program": "dft", "known_error": "Those of linear gold(I) were 11 to 38% too small, and those of square-planar gold(III) up to 1.9 mm/s off, most of all where the measured one is near zero."}, "notes": ["Spin–orbit coupling is left out, which can move the gradients at and beside Au. In our tests it moved some heavy elements' by next to nothing, and Bi's in Bi₂Se₃ by over half.", "The line was fitted to shifts from −1.47 to +2.45 mm/s, so one outside that range may be further off.", "The remaining notes are on the crystal's structure and ground state.", "In our tests on compounds of Rh, Ir, Pd, Pt or Au with oxygen or a halogen, the gap in r²SCAN was typically 30 to 50% narrower than HSE06's, which may itself be too wide.", "With spin–orbit coupling a gap in r²SCAN is usually too narrow, so it needn't be nearer the real one than the gap without."], "structure": {"cell": {"a": 4.127, "c": 8.333}, "sites": [["Ba", "2g", 0, 0, 0.2758], ["Au", "1c", 0.5, 0.5, 0], ["Sc", "1d", 0.5, 0.5, 0.5], ["O", "2e", 0, 0.5, 0.5], ["O", "2h", 0.5, 0.5, 0.2393]], "relaxed_in": "r²SCAN", "starting_structure": "a calculated one, made by putting other elements into a structure from the Materials Project or the Crystallography Open Database and relaxing it with the learned potential PET-OMat"}, "values": {"sites": {"Au": {"isomer_shift_mm_per_s": null, "quadrupole_splitting_mm_per_s": -5.65, "Vzz_1e21_V_per_m2": -53.3, "asymmetry": 0, "Vzz_axis": "along c (towards a neighbouring O)"}}}, "ground_state": {"method": "r²SCAN", "program": "dft", "energy_above_hull_meV_per_atom": 0, "magnetic_order": "none"}, "notes_on_the_results": {"notes": ["The parameters are for atoms at rest. Velocities are for the γ ray of 77.3 keV. The splitting has the sign of eQVzz, for the ground level's tabulated quadrupole moment Q of +547 mb (Stone, IAEA, INDC(NDS)-0833, 2021).", "At Au the isomer shift comes out as +3.85 mm/s.", "By Löwdin's projections in the DFT code, Au's d orbitals hold 9.45 electrons, and dxy + dx²−y² − (dxz + dyz)/2 − dz² is +0.43, with z along the axis of Vzz. These counts move charge from anions to cations, so they compare only between sites with like neighbours, and to about 0.03 electron. A positive imbalance makes Vzz more positive, but uneven p orbitals, which aren't counted, often outweigh it.", "The isomer shift is against a source in Pt, from the density at the nucleus by a straight line that is fitted to the measured shifts of 12 sites. It misses those by nearly a fifth of their range, so the shift isn't given as a value."]}, "run_times": {"this_property": ["r²SCAN single point with electric field gradients (8 atoms, 294 k-points): 14 s on 4 vCPUs (Intel Xeon).", "r²SCAN single point (8 atoms, 294 k-points): 11 s on 4 vCPUs (AMD EPYC).", "Together these used 1.7 vCPU-minutes."]}}